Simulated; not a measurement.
{"formula": "CsPuSiS4", "space_group": "P-1", "property": "electric field gradients and quadrupole couplings", "method": {"name": "r²SCAN+rVV10", "program": "dft", "known_error": "In our tests on 74 crystals, none a known magnet or with a U, 83 quadrupole couplings lay typically 10% from the measured ones, but small ones can be far off, and in four salts with nearly degenerate d orbitals Fe's Mössbauer splittings were mostly 1.6 to 3 times too large."}, "notes": ["The gradients are for atoms at rest. Vzz is the tensor's principal value of largest size. A coupling is the size of eQVzz/h, for the isotope's tabulated quadrupole moment Q (Stone, IAEA, INDC(NDS)-0833, 2021). A site's number counts its element's sites in the structure's order.", "Spin–orbit coupling is left out, which can move the gradients at and beside Pu. In our tests it moved some heavy elements' by next to nothing, and Bi's in Bi₂Se₃ by over half.", "The gradients are those of the magnetic state, whose order, uneven filling of the orbitals or slight distortion can give a site a gradient or an asymmetry that the structure's symmetry forbids. Where it makes a site's atoms differ, the largest is given. An NQR line leaves out the hyperfine field of that order, which would split it.", "The remaining notes are on the crystal's structure and ground state.", "A partly filled 5f shell has several states in r²SCAN, and a calculation can end in one that is up to 0.1 eV per atom above the lowest, with another gap and another ranking of the magnetic orders. An order of the 5f electrons can distort a crystal far more here than it really does: in our tests it strained a cubic one by 3.5%.", "r²SCAN puts the filled 5f levels of plutonium too high and the empty ones too low, so the real gap may be much wider than r²SCAN's.", "With spin–orbit coupling a gap in r²SCAN+rVV10 is usually too narrow, so it needn't be nearer the real one than the gap without.", "r²SCAN+rVV10 can choose the wrong magnetic order, or give one to a crystal that really has none."], "caution": "The crystal's structure or ground state is in some doubt; see the notes after the results.", "structure": {"cell": {"a": 6.428, "b": 6.71, "c": 9.349, "alpha": 89.77, "beta": 70.76, "gamma": 84.72}, "sites": [["Cs", "2i", 0.2249, 0.2501, 0.0631], ["Pu", "2i", 0.2694, 0.2873, 0.5438], ["Si", "2i", 0.2912, 0.7468, 0.329], ["S", "2i", 0.0912, 0.7633, 0.1905], ["S", "2i", 0.0943, 0.7249, 0.5606], ["S", "2i", 0.4752, 0.5115, 0.7187], ["S", "2i", 0.4915, 0.9874, 0.3064]], "relaxed_in": "r²SCAN+rVV10", "starting_structure": "a calculated one from the Alexandria database"}, "values": {"sites": {"Cs": {"Vzz_1e21_V_per_m2": 6.45, "asymmetry": 0.18, "isotope": "133Cs", "quadrupole_coupling_size_MHz": 0.535, "highest_NQR_line_MHz": 0.114}, "Pu": {"Vzz_1e21_V_per_m2": null}, "Si": {"Vzz_1e21_V_per_m2": -1.18, "asymmetry": 0.35}, "S1": {"Vzz_1e21_V_per_m2": 9.9, "asymmetry": 0.27, "Vzz_axis": "towards a neighbouring Si", "isotope": "33S", "quadrupole_coupling_size_MHz": 16.6, "highest_NQR_line_MHz": 8.41}, "S2": {"Vzz_1e21_V_per_m2": 8.5, "asymmetry": 0.24, "Vzz_axis": "towards a neighbouring Si", "isotope": "33S", "quadrupole_coupling_size_MHz": 14.3, "highest_NQR_line_MHz": 7.2}, "S3": {"Vzz_1e21_V_per_m2": 7.96, "asymmetry": 0.03, "Vzz_axis": "towards a neighbouring Si", "isotope": "33S", "quadrupole_coupling_size_MHz": 13.4, "highest_NQR_line_MHz": 6.68}, "S4": {"Vzz_1e21_V_per_m2": 9.19, "asymmetry": 0.16, "Vzz_axis": "towards a neighbouring Si", "isotope": "33S", "quadrupole_coupling_size_MHz": 15.4, "highest_NQR_line_MHz": 7.74}}}, "ground_state": {"method": "r²SCAN+rVV10", "program": "dft", "energy_above_hull_meV_per_atom": 0, "magnetic_order": "ferromagnetic", "kind_of_order_is_decided_in_this_method": false}, "notes_on_the_results": {"notes": ["In 10²¹ V/m², Vzz comes out as +17.8 (asymmetry 0.71) at Pu. That isn't given as a value, since the f shell may be partly filled, and this calculation can't be relied on for which of its orbitals are filled.", "By Löwdin's projections, S1's p orbital along the axis of Vzz holds 1.35 electrons, and the two across it 1.65 each on average; S2's p orbital along the axis of Vzz holds 1.37 electrons, and the two across it 1.63 each on average; S4's p orbital along the axis of Vzz holds 1.36 electrons, and the two across it 1.63 each on average. These counts move charge from anions to cations, so they compare only between sites with like neighbours, and to about 0.03 electron. In our tests such counts followed large changes of a gradient, but not always those of about 10%.", "The remaining notes are on the crystal's structure and ground state.", "The crystal's relaxation began in space group P2_1/m with 14 atoms in the primitive cell, and didn't keep that symmetry.", "The ground state's moments on plutonium are the spins alone, without the orbital moments that spin–orbit coupling brings. The real moments on plutonium, and their order, may be quite different, or they may vanish.", "The magnetic order is undecided, since an order that lay near or below parallel spins in rougher runs has no final run on this structure."]}, "run_times": {"this_property": ["r²SCAN+rVV10 single point with electric field gradients (28 atoms, 64 k-points, spin-polarised): 6.3 min on 16 vCPUs (Intel Xeon).", "r²SCAN+rVV10 single point (28 atoms, 64 k-points, spin-polarised): 11 min on 16 vCPUs (Intel Xeon).", "Together these used 4.5 vCPU-hours."]}}